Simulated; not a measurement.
{"formula": "RhTi3Se6", "space_group": "R-3", "property": "Bader charges", "method": {"name": "r²SCAN, with Bader's analysis of the density", "program": "our DFT code", "known_error": "In our tests on over 100 crystals, our DFT code's and VASP's mean charges of an element differed by 0.01 e in the median, and by about 0.3 e at most, in perchlorates, where our DFT code's match a calculation with all the electrons."}, "notes": ["A Bader charge is not an oxidation state: in a salt it's usually smaller, and in an alloy it also counts how the atoms share the space.", "Our own script averages the atoms' charges, and gives any maximum of the density on a bond between two like atoms of a non-metal or metalloid to those atoms.", "Electrons between the atoms, as in an electride, count as an atom's unless the density has a maximum there."], "values": {"mean_charges_e": {"Rh": 0.25, "Ti": 1.63, "Se": -0.85}, "mean_basin_volumes_Å3": {"Rh": 15.8, "Ti": 9.8, "Se": 25.6}}, "structure": {"cell": {"a": 6.182, "c": 17.993}, "sites": [["Rh", "3a", 0, 0, 0], ["Ti", "3b", 0, 0, 0.5], ["Ti", "6c", 0, 0, 0.1674], ["Se", "18f", 0.0012, 0.3363, 0.0816]], "relaxed_in": "r²SCAN", "starting_structure": "a calculated one from the Alexandria database"}, "ground_state": {"method": "r²SCAN", "program": "our DFT code", "energy_above_hull_meV_per_atom": 11, "magnetic_order": "none"}, "run_times": {"this_property": ["Our DFT code, r²SCAN single point with Bader charges (10 atoms, 448 k-points): 10 s on 16 vCPUs (AMD EPYC)."]}}